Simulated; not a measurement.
{"title": "A matched pair for the selective deposition of HfO₂: Hf(NO₃)₄, with no inhibitor, on Cu(111) and on AlN", "precursor": "Hf(NO₃)₄ [tetrakis(nitrato)hafnium]", "series": ["Selective deposition: each precursor, with no inhibitor, on two surfaces. The first is bare Cu(111), and the second is AlN(0001), with NH₂ on three in four of the top Al atoms and NH₃ on the rest", "Selective deposition: Hf(NO₃)₄ [tetrakis(nitrato)hafnium], with no inhibitor, on two surfaces. The first is bare Cu(111), and the second is each member in turn"], "method": "Plane-wave PAW DFT, on periodic slabs. Learned potentials quenched any glass and proposed the poses and paths, and r²SCAN+rVV10 refined the lowest, so it gives the structures, bond lengths and charges. The other functionals' energies are single points on those structures, with hybrids only where the slab has a gap. A lower pose or path may exist, and only a few sorts of first reaction were searched.", "known_errors": "Such calculations failed our test of whether they predict a measured selectivity. A kinetic rule, which we fixed beforehand, turned their energies into a call of growth on one surface, on the other, or with no selectivity. It was right for 22 of 50 published cases (44%), where always saying “no selectivity” is right for 25. Of the 25 selective cases it got 6 and had 3 backwards, and it called 9 of the other 25 selective. Where all the functionals agreed it was right for 19 of 38. On 24 further cases it got 11, as does that same guess. This tests the slabs, the energies and that rule together, and says nothing of any one energy's accuracy. The simpler comparisons of rates that are given here weren't tested themselves, and neither they nor the methods' agreement should be read as a forecast of whether or where a film grows. Each surface is one small, ideal patch, which is taken to stay as it is. A rate is that of the most reactive site that was found, however scarce, so a face with few such sites can seem as reactive as one with many. Steps, grain boundaries, dirt, later reactions, the precursor's decomposition in the gas and the growth of nuclei are left out, so a ratio of first steps' rates isn't a film's selectivity. This method's transition states missed our check against measurements: r²SCAN+rVV10 put 18 of 19, mostly of small molecules on silicon and metals, lower against the gas than experiments do, and was off by 0.38 eV on average (76% of their mean size, or 3.7 decades in a rate at 250 °C), and rev-vdW-DF2 by 0.30 eV (59%). A second check judged r²SCAN+rVV10's mean errors by pass marks that we fixed beforehand. Its measurements are mostly of small molecules, and its desorptions mostly of weakly bound ones, near 200 K. The 55 free-energy barriers to desorption from metals were 22% off, mostly too high, which passes, but is no better than guessing one value for all (rev-vdW-DF2 was 30% off, mostly too low, and misses). Without Au and Ag r²SCAN+rVV10's error is 32%, which would miss. The 31 on bare oxides and graphite were 18% off, which passes (rev-vdW-DF2 was 29% off, and misses). The 20 prefactors of desorption were 1.5 decades off, mostly too high, which only just passes, but is no better than guessing one value for all. The 16 free-energy barriers to a first reaction on metals were 26% off, mostly too low, which misses (rev-vdW-DF2 was 26% off, mostly too low, and misses). The 14 free-energy barriers to a layer's decomposition on metals were 51% off, mostly too high, which misses, and is no better than guessing one value for all (rev-vdW-DF2 was 50% off, and misses). The worst was four times too high, in a perfect layer that left its fragments no free site, and 3 more layers gave no value. The 10 chances that a precursor reacts at a collision were 4.2 decades off, too high in 8, which misses, and is no better than guessing one value for all (rev-vdW-DF2 was 4.0 decades off, too high in 8, and misses). About half of those references are our estimates from the dose that saturates a face, whereas the calculation is for its best site. The 12 chances that H₂ or CH₄ reacts at a collision with a metal were 1.6 decades off, too high in 12, which passes (rev-vdW-DF2 was 1.0 decades off, too high in 10, and passes). The 43 full layers' densities were 27% off, which misses. On metals the outcome was right for 42 of 43 molecules that react on heating, and 18 of 27 that leave whole, which misses. Another 5 of its slowest cases hadn't ended. No rate was checked for a precursor of Mo, Ru or Hf, on a native oxide, or for any precursor on a layer.", "definitions": "Energies are electronic ones, in eV, with no zero-point term. A binding energy, a top and a reaction energy count from the surface and the molecule apart, and are negative where they lie lower. A reaction's top is its highest saddle, or what stands in for one, and its products may lie higher still. Its barrier is that top above the whole molecule's bound state, as it's given. No barrier was searched between that state and the gas or a path's start, so the desorption barrier is taken as the binding's size. A reaction's values are those of the site where its path was followed, and its product may lie lower at another. A table of the fastest reaction's rates takes each method's own fastest at each temperature. A star marks what is bound to the surface, and ·H a molecule or ligand that has taken up a hydrogen.", "rates": {"about": "Rates are by transition-state theory, from each named method's energies on r²SCAN+rVV10's structures, with a value for each temperature. The spread is the range of the methods' logarithms. rev-vdW-DF2 and optB88-vdW are close kin, so their agreement shows little. Gases are ideal, with their translation, rigid rotation, symmetry number and spin. Calculated vibrations are r²SCAN+rVV10's harmonic ones, of the whole molecule and of the surface's light atoms that it engages. A small imaginary one counts as real, and any under 50 cm⁻¹ is raised to that. Estimated vibrations come from a rule of ours, which turns a gas's rigid motions into soft vibrations and is fitted to calculated ones, so their prefactors are only typical ones. On 919 calculated states, most of them outside that fit, it misses the free energy's thermal part by 12% on average (about 13-fold in a rate at 280 °C), and by far more with bulky ligands, so it's shifted to match a like calculated state where there is one. Every site is taken to cover 0.2 nm², to match the calculated one, to ignore its neighbours and to trap each molecule that strikes it while it's empty. Desorption follows from that by detailed balance. “At once” marks a constant over kT/h, about 10¹³ s⁻¹, where this theory fails and no spread is given. A reaction's rate is how fast an unreacted site is converted for good, if that were its only reaction. A product can fall back until its by-product leaves, or until a further step uses it up, which is assumed to take a second. Only the time that a site spends unreacted is counted, so a rate can exceed that step's. A reaction with no barrier, whose product lies below the bound molecule, is taken straight from the gas, with no wait as that molecule, so its rate is an upper limit. The rate includes the wait for a molecule, so it can't exceed the collisions, and methods that all reach that limit may still differ on the barrier. Tunnelling, other conformers and a weakly bound molecule's free gliding are left out, so the spread isn't the whole error. These are single steps on an ideal face, and not rates of growth.", "celsius": [150, 250, 350], "pressures_Pa": {"precursor": 10}}, "surfaces": {"Cu(111)": {"is": "bare Cu(111)", "work_function_eV": {"r²SCAN+rVV10": 4.93}}, "AlN": {"is": "AlN(0001), with NH₂ on three in four of the top Al atoms and NH₃ on the rest", "note": "The slab is undoped, so the field of the crystal's spontaneous polarisation isn't screened by carriers. Its lowest empty level lies at its back, which narrows its gap and can take an adsorbate's electron.", "slab's_band_edges_from_the_vacuum_eV": {"r²SCAN+rVV10": {"highest_filled": -5.23, "lowest_empty": -2.34}, "HSE06-D3(BJ)": {"highest_filled": -5.87, "lowest_empty": -2.4}}}}, "precursor_on_the_clean_surfaces": {"Cu(111)": {"cell": "0.88 nm², 64 atoms before the gas, 4×4 k-points and 540 eV", "doubts": ["Some of these results are doubtful; see the notes after them."], "whole_molecule": {"held_by": "5 bonds between its O and the face's Cu", "shortest_distances_Å": {"its O to the face's Cu": 1.96}, "its_most_stretched_bond": "N–O, by 22%", "bader_charge_of_the_bound_molecule_e": -1.46, "binding_energy_eV": {"r²SCAN+rVV10": -1.46, "rev-vdW-DF2": -0.7, "optB88-vdW": -1.02, "spread": "0.76 eV (52%)"}, "vibrations": "calculated", "desorption": {"log10_prefactor_per_second_at_250_C": 18.3, "log10_rate_constant_per_second": {"r²SCAN+rVV10": [1.0, 4.4, 6.6], "rev-vdW-DF2": [10.1, 11.7, 12.8], "optB88-vdW": [6.3, 8.6, 10.2], "spread": [9.1, 7.3, 6.2]}}}, "fastest_reaction_by_r²SCAN+rVV10_at_250_C": {"equation": "Hf(NO₃)₄ → HfN₄O₁₂*, with its ring open", "doubts": ["Some of these results are doubtful; see the notes after them."], "sort": "scission of its N–O bond", "bader_charge_of_the_gas's_atoms_at_its_end_e": -1.49, "reaction_energy_eV": {"r²SCAN+rVV10": -3.5, "rev-vdW-DF2": -2.69, "optB88-vdW": -3.04, "spread": "0.81 eV (23%)"}, "vibrations": "calculated", "notes_on_the_results": {"doubts": ["No barrier was found on the path to its product, so its rate is an upper limit.", "Its reaction energy is that of a lower form of the product, to which no way was calculated."]}}, "log10_rate_of_the_fastest_reaction_per_site_per_second": {"r²SCAN+rVV10": [4.1, 4.0, 4.0], "rev-vdW-DF2": [4.1, 4.0, 4.0], "optB88-vdW": [4.1, 4.0, 4.0], "spread": [0.0, 0.0, 0.0]}, "notes_on_the_results": {"doubts": ["The bound molecule has a bond far longer than in the gas (N–O, by 22%), so it's only loosely called whole."]}}, "AlN": {"cell": "1.00 nm², 144 atoms before the gas, 1×1 k-points and 540 eV", "doubts": ["Some of these results are doubtful; see the notes after them."], "whole_molecule": {"held_by": "3 bonds between its Hf and the face's N and 7 hydrogen bonds between its O and the face's H", "shortest_distances_Å": {"its Hf to the face's N": 2.34, "its O to the face's H": 1.73}, "its_most_stretched_bond": "Hf–O, by 96%", "bader_charge_of_the_bound_molecule_e": -0.34, "binding_energy_eV": {"r²SCAN+rVV10": -0.92, "rev-vdW-DF2": -0.56, "optB88-vdW": -0.92, "HSE06-D3(BJ)": -0.87, "ωB97M-V": -1.03, "spread": "0.47 eV (51%)"}, "vibrations": "calculated", "desorption": {"log10_prefactor_per_second_at_250_C": 19.8, "log10_rate_constant_per_second": {"r²SCAN+rVV10": [10.7, 12.5, "at once"], "rev-vdW-DF2": ["at once", "at once", "at once"], "optB88-vdW": [10.8, 12.5, "at once"], "HSE06-D3(BJ)": [11.4, 13.0, "at once"], "ωB97M-V": [9.4, 11.4, 12.8]}}}, "fastest_reaction_by_r²SCAN+rVV10_at_250_C": {"equation": "N–H* + Hf(NO₃)₄ → N–Hf(NO₃)₃* + HNO₃ (one of its paths)", "doubts": ["Some of these results are doubtful; see the notes after them."], "sort": "exchange of its NO₃ with the face's N–H", "lengths_at_its_top_Å": {"N–H, parting": 1.79, "H–O, forming": 1.03, "Hf–N, forming": 2.14}, "barrier_eV": {"r²SCAN+rVV10": 0.9, "rev-vdW-DF2": 0.87, "optB88-vdW": 0.91, "HSE06-D3(BJ)": 0.83, "ωB97M-V": 0.9, "spread": "0.08 eV (9%)"}, "top_eV": {"r²SCAN+rVV10": -0.03, "rev-vdW-DF2": 0.32, "optB88-vdW": -0.01, "HSE06-D3(BJ)": -0.04, "ωB97M-V": -0.13, "spread": "0.45 eV"}, "reaction_energy_with_the_by_product_in_the_gas_eV": {"r²SCAN+rVV10": -0.35, "rev-vdW-DF2": -0.17, "optB88-vdW": -0.39, "HSE06-D3(BJ)": -0.52, "ωB97M-V": -0.45, "spread": "0.35 eV (100%)"}, "desorption_barrier_of_the_by_product_eV": {"r²SCAN+rVV10": 0.24, "rev-vdW-DF2": 0.12, "optB88-vdW": 0.26, "HSE06-D3(BJ)": 0.1, "ωB97M-V": 0.24, "spread": "0.16 eV (67%)"}, "vibrations": "calculated and estimated", "log10_prefactor_per_second_at_250_C": 13.6, "notes_on_the_results": {"doubts": ["Its top has no imaginary vibration among the atoms that were moved, so it's very flat, or needs more of the face to move.", "A path with a saddle 0.57 eV lower was passed over, for its poorer product or its other stages."]}}, "log10_rate_of_the_fastest_reaction_per_site_per_second": {"r²SCAN+rVV10": [-2.6, -2.6, -2.6], "rev-vdW-DF2": [-6.8, -5.9, -5.4], "optB88-vdW": [-2.9, -2.8, -2.7], "HSE06-D3(BJ)": [-2.5, -2.5, -2.5], "ωB97M-V": [-1.4, -1.6, -1.7], "spread": [5.4, 4.3, 3.7]}, "other_reactions": [{"equation": "N–H* + Hf(NO₃)₄ → N–Hf(NO₃)₃* + HNO₃ (one of its paths)", "no_result": "DFT followed it, but its top, its product or its rate was unsound, so its values are left out. As calculated it wasn't clearly faster than those that are given, though it might be."}], "notes_on_the_results": {"doubts": ["The bound molecule has a bond far longer than in the gas (Hf–O, by 96%), so it's only loosely called whole. Its binding, and the barriers that count from it, are those of a molecule that has already opened or partly come apart."]}}}, "run_times": {"about": "Measured hours of all the calculations that this pair draws on, most of which other records share. A card is a GPU.", "programs": ["dft", "dft", "PET-MAD-S 1.6.0", "dft-python", "simple-dftd3 1.7"], "r²SCAN+rVV10": {"core_hours": 369.08}, "rev-vdW-DF2": {"core_hours": 17.91}, "optB88-vdW": {"core_hours": 11.63}, "HSE06-D3(BJ)": {"core_hours": 9.01, "card_hours": 0.01}, "ωB97M-V": {"core_hours": 21.68, "card_hours": 0.01}, "searches, and other runs": {"core_hours": 150.42, "card_hours": 0.07}}}